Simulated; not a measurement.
{"formula": "Tl2GeS3", "space_group": "P-1", "property": "Seebeck coefficient against doping and temperature", "of": {"carriers": "holes"}, "method": {"name": "Boltzmann equation at a constant relaxation time, on HSE06's bands with spin–orbit coupling, as our own script fitted them to its levels and r²SCAN's", "program": "The DFT code and BoltzTraP2 26.3.1", "known_error": "In our only tests with gaps over 1 eV in r²SCAN, on three oxides and TiCoSb, whose gaps reach 2.2 eV, it fell short of all 14 measured coefficients, typically by a third."}, "notes": ["BoltzTraP2 interpolated the bands from 595 k-points that symmetry leaves distinct, and misses further points near the edges by about 1 meV.", "Each mass is that of one parabolic band with as many holes and the same conductivity or Seebeck coefficient.", "The values without an axis are for grains of all orientations side by side. In so low a symmetry the axes are the conductivity's principal ones, which are found anew at each doping and temperature.", "While one sign of carrier conducts, the coefficient depends on how the relaxation time changes with energy, and not on its length. The second set of values has scattering in proportion to the density of states, which in doped crystals missed measurements by more, nearly always falling short, and sometimes had the wrong sign.", "The highest power factor is sought among the dopings of 10¹⁷ to 10²¹ per cm³ that give the coefficient the carriers' own sign, and leave the Fermi level within 0.5 eV of the gap.", "Doping only moves the Fermi level in the static crystal's bands, which is crude at 10²¹ per cm³. Phonon drag and polarons are left out, and whether the crystal can be so doped or so heated isn't calculated.", "The remaining notes are on the crystal's structure and ground state.", "The gap in r²SCAN+rVV10 is typically 20 to 30% too narrow, by our tests."], "caution": "The crystal's structure or ground state is in some doubt; see the notes after the results.", "values": {"net_doping_per_cm3": [1e+18, 1e+19, 1e+20, 1e+21], "seebeck_coefficient_microvolt_per_K": {"300 K": [548, 353, 175, 52], "600 K": [652, 454, 262, 96], "900 K": [705, 506, 311, 130]}, "seebeck_coefficient_with_scattering_by_density_of_states_microvolt_per_K": {"300 K": [472, 278, 116, 29], "600 K": [585, 388, 202, 57], "900 K": [645, 447, 254, 85]}, "seebeck_coefficient_by_axis_microvolt_per_K": {"best conducting": {"300 K": [557, 361, 184, 57], "600 K": [662, 464, 271, 101], "900 K": [712, 514, 318, 132]}, "second": {"300 K": [538, 342, 163, 41], "600 K": [635, 437, 245, 79], "900 K": [687, 489, 293, 117]}, "third": {"300 K": [535, 340, 165, 53], "600 K": [645, 447, 257, 107], "900 K": [711, 514, 319, 151]}}, "conductivity_over_relaxation_time_1e18_per_ohm_m_s": {"300 K": [0.037, 0.37, 3.4, 30], "600 K": [0.032, 0.32, 3.2, 28], "900 K": [0.029, 0.29, 2.9, 25]}, "conductivity_over_relaxation_time_by_axis_1e18_per_ohm_m_s": {"best conducting": {"300 K": [0.062, 0.62, 6.0, 59], "600 K": [0.059, 0.59, 5.8, 55], "900 K": [0.055, 0.55, 5.5, 51]}, "second": {"300 K": [0.04, 0.4, 3.6, 25], "600 K": [0.031, 0.31, 3.0, 22], "900 K": [0.026, 0.26, 2.5, 20]}, "third": {"300 K": [0.0086, 0.085, 0.75, 5.5], "600 K": [0.0069, 0.068, 0.66, 5.5], "900 K": [0.0062, 0.062, 0.61, 5.5]}}, "fermi_level_below_the_valence_band_top_eV": {"300 K": [-0.1, -0.04, 0.04, 0.2], "600 K": [-0.26, -0.14, -0.01, 0.18], "900 K": [-0.44, -0.26, -0.08, 0.16]}, "conductivity_mass_in_electron_masses": {"300 K": [0.76, 0.77, 0.82, 0.95], "600 K": [0.87, 0.87, 0.89, 1.0], "900 K": [0.97, 0.97, 0.98, 1.1]}, "seebeck_mass_in_electron_masses": {"300 K": [1.5, 1.5, 1.7, 1.8], "600 K": [1.7, 1.7, 1.7, 1.7], "900 K": [1.7, 1.7, 1.7, 1.7]}, "highest_power_factor_over_relaxation_time_1e10_W_per_m_K2_s": {"300 K": 12, "600 K": 30, "900 K": 45}, "doping_at_that_power_factor_per_cm3": {"300 K": 3e+20, "600 K": 4e+20, "900 K": 6e+20}, "seebeck_coefficient_at_that_power_factor_microvolt_per_K": {"300 K": 113, "600 K": 149, "900 K": 163}, "gap_of_these_bands_eV": 2.12}, "structure": {"cell": {"a": 6.699, "b": 6.655, "c": 8.385, "alpha": 90.83, "beta": 68.78, "gamma": 67.44}, "sites": [["Tl", "2i", 0.1131, 0.059, 0.1714], ["Tl", "2i", 0.2548, 0.3127, 0.6126], ["Ge", "2i", 0.4307, 0.4527, 0.1862], ["S", "2i", 0.2375, 0.5284, 0.0046], ["S", "2i", 0.2454, 0.7114, 0.4142], ["S", "2i", 0.4907, 0.8842, 0.7663]], "relaxed_in": "r²SCAN+rVV10", "starting_structure": "a calculated one from the Materials Project"}, "ground_state": {"method": "r²SCAN+rVV10", "program": "dft", "energy_above_hull_meV_per_atom": 0, "magnetic_order": "none"}, "notes_on_the_results": {"notes": ["The bands are r²SCAN's, corrected by a fit to HSE06's own levels at 38 k-points. Near the edges the fit misses a point that is left out of it by about 4 meV, on average.", "The bands have a gap of 2.12 eV, against a gap of 1.72 eV in r²SCAN with spin–orbit coupling.", "Within 0.3 eV of their top, the valence bands have maxima at a point near k = (0.58, 0.35, −0.02) (2 valleys). Here k is in the reciprocal axes of the conventional cell. Valleys with a barrier of under 15 meV between them count as one.", "The remaining notes are on the crystal's structure and ground state.", "Learned potentials relaxed some other structures of this formula and put them higher, and DFT didn't calculate them, so one may still be lower."]}, "run_times": {"this_property": ["r²SCAN single point (12 atoms, 36 k-points): 9 s on 4 vCPUs (AMD EPYC).", "r²SCAN single point (12 atoms, 120 k-points): 9 s on 16 vCPUs (AMD EPYC).", "r²SCAN single point with band energies, 2 runs (12 atoms, 36 k-points): 6 s (bands at 37 k-points) and 9 s (bands at 102 k-points) on 16 vCPUs (AMD EPYC).", "r²SCAN single point with band energies (12 atoms, 36 k-points, bands at 15 k-points): 12 s on 4 vCPUs (AMD EPYC).", "r²SCAN+SOC single point with band energies, 10 runs (12 atoms, 36 k-points): from 12 s (bands at 7 k-points) to 47 s (bands at 100 k-points) on 16 vCPUs (AMD EPYC), summing to 5.2 min.", "Gaussian-process model of a hybrid's correction to the bands, 3 runs: 2 s each on 4 vCPUs (Intel Xeon), summing to 6 s.", "HSE06+SOC single point with band energies, 2 runs (12 atoms, 12 k-points, light settings): 98 s (bands at 18 k-points) and 99 s (bands at 13 k-points) on 16 vCPUs (AMD EPYC).", "BoltzTraP2, band interpolation and Boltzmann transport (12 atoms, 9 bands, 595 irreducible k-points): 6 s on 4 vCPUs (Intel Xeon).", "BoltzTraP2, band interpolation and search for valleys (12 atoms, 9 bands, 595 irreducible k-points): 4 s on 4 vCPUs (Intel Xeon).", "Together these used 2.4 vCPU-hours."]}}